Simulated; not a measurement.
{"formula": "Ti6Zn5Sn", "space_group": "Cmmm", "property": "relaxed structure and formation energy", "method": {"name": "r²SCAN", "program": "dft", "known_error": "On alloys and other crystals with few anions or none in our tests, it missed measured formation enthalpies by 0.05 eV per atom and volumes by 1.5% on average. Its competing phases and elements may have used any of our builds. Put on one zero, their energies agreed within 0.13 meV per atom in nine of ten, but about one magnetic run in fifty ended in another state."}, "notes": ["A learned potential took the relaxation's first steps, and DFT finished it. No distortion of lower symmetry was looked for, except any that an order of spins or orbitals brings, so the crystal may be unstable against one.", "The values with spin–orbit coupling rest on a further run, with no atom moved and the spins started along c. All the others leave it out.", "The hull is built from a list of measured and predicted phases of these elements, in the same method. Most of those were relaxed by a learned potential and then loosely by DFT, which in a few left the potential's cell as it was.", "In our tests the cohesive energies of 22 transition metals missed by 0.4 eV per atom on average, and a compound carries its elements' errors in proportion.", "The states at the Fermi level are averaged over about 0.1 eV.", "A label such as Ti1 counts that element's sites, in the structure's order.", "The formation energy is relative to ω-Ti (lower in r²SCAN than its usual form), hcp Zn and grey Sn.", "Our list of phases has no other structure of this formula, so none was compared.", "r²SCAN puts grey tin, the reference for Sn, about 0.1 eV per atom too far below white tin, the metal (against the real difference in Mehl et al., arXiv:2010.07168). So a metal's formation energy can be about 0.1 eV too high for each Sn atom, as our fit to measured intermetallics also finds, with a wide scatter. That changes its energy above the hull only where elemental Sn is a competing phase.", "r²SCAN can give a metal moments that are too large, or that the real one lacks, and can choose the wrong order."], "structure": {"cell": {"a": 3.985, "b": 11.994, "c": 8.05}, "sites": [["Ti", "4k", 0, 0, 0.2363], ["Ti", "8n", 0, 0.3313, 0.2402], ["Zn", "2b", 0.5, 0, 0], ["Zn", "4i", 0, 0.1671, 0], ["Zn", "4j", 0, 0.1739, 0.5], ["Sn", "2c", 0.5, 0, 0.5]], "relaxed_in": "r²SCAN", "before_relaxation": {"source": "a calculated one from the Alexandria database", "space_group": "Cmmm", "cell": {"a": 4.029, "b": 12.124, "c": 7.92}, "sites": [["Ti", "4k", 0, 0, 0.2398], ["Ti", "8n", 0, 0.3315, 0.244], ["Zn", "2b", 0.5, 0, 0], ["Zn", "4i", 0, 0.167, 0], ["Zn", "4j", 0, 0.1734, 0.5], ["Sn", "2c", 0.5, 0, 0.5]]}}, "values": {"formation_energy_eV_per_atom": -0.289, "energy_above_hull_meV_per_atom": 16, "cohesive_energy_eV_per_atom": 3.52, "band_gap_eV": 0.0, "states_at_fermi_level_per_eV_per_atom": 0.38, "unenhanced_sommerfeld_coefficient_mJ_per_K2_per_mol_of_atoms": 0.89, "density_g_per_cm3": 6.33, "volume_Å3_per_atom": 16.03, "magnetic_order": "antiferromagnetic", "kind_of_order_is_decided_in_this_method": true, "net_moment_μB_per_formula_unit": 0.0, "formation_energy_with_spin_orbit_eV_per_atom": -0.29, "band_gap_with_spin_orbit_eV": 0.0, "states_at_fermi_level_with_spin_orbit_per_eV_per_atom": 0.38, "dimensions_of_bonding": 3, "is_polar": false, "nearest_neighbours_Å": {"Zn–Zn": 2.7, "Ti–Zn": 2.75, "Zn–Sn": 2.88}, "neighbours": {"Ti1": "6 Zn (2 at 2.75, 2 at 2.76 and 2 at 2.98 Å), 4 Ti at 2.84 Å and 2 Sn at 2.91 Å [cuboctahedron]", "Ti2": "7 Zn at 2.76 to 2.89 Å, 4 Ti (2 at 2.79 and 2 at 2.84 Å) and 1 Sn at 2.91 Å [cuboctahedron]", "Zn1": "8 Ti (4 at 2.75 and 4 at 2.80 Å) and 4 Zn at 2.83 Å [cuboctahedron]", "Zn2": "8 Ti (4 at 2.76 and 4 at 2.78 Å) and 4 Zn (2 at 2.82 and 2 at 2.83 Å) [cuboctahedron]", "Zn3": "2 Zn at 2.70 Å, 8 Ti (2 at 2.82, 4 at 2.89 and 2 at 2.98 Å) and 2 Sn at 2.88 Å [cuboctahedron]", "Sn": "4 Zn at 2.88 Å and 8 Ti at 2.91 Å [cuboctahedron]"}, "shortest_distances_of_other_pairs_Å": {"Sn–Sn": 3.98}, "lowest_mixture_of_other_formulas": [{"formula": "TiZn", "space_group": "P4/mmm", "share_of_atoms": 0.667, "formation_energy_eV_per_atom": -0.263, "structure_is_by_analogy": true}, {"formula": "Ti5ZnSn3", "space_group": "P6_3/mcm", "share_of_atoms": 0.25, "formation_energy_eV_per_atom": -0.424, "structure_is_by_analogy": true}, {"formula": "TiZn2", "space_group": "P6_3/mmc", "share_of_atoms": 0.083, "formation_energy_eV_per_atom": -0.29, "structure_is_from": "the Materials Project"}], "energy_above_that_mixture_meV_per_atom": 16}, "notes_on_the_results": {"notes": ["The relaxed crystal is itself among the listed phases, one from Alexandria."]}, "run_times": {"relaxation_and_ground_state": ["The learned potential PET-MAD, first guess at the structure, which DFT may not use (12 atoms): 11 s on 4 vCPUs (AMD EPYC).", "r²SCAN single point, 10 runs (12 atoms): from 12 s (162 k-points, light settings) to 32 s (162 k-points, spin-polarised, light settings) on 4 vCPUs (AMD EPYC), summing to 4.2 min.", "r²SCAN single point, 36 runs (spin-polarised): from 6 s (12 atoms, 162 k-points, light settings) to 1.7 min (48 atoms, 192 k-points) on 16 vCPUs (AMD EPYC), summing to 13 min.", "r²SCAN relaxation, 5 runs (spin-polarised): from 29 s (12 atoms, 216 k-points, 6 steps) to 93 s (48 atoms, 60 k-points, 5 steps) on 16 vCPUs (AMD EPYC), summing to 5.0 min.", "r²SCAN single point with band energies (24 atoms, 384 k-points, bands at 130 k-points, spin-polarised): 86 s on 16 vCPUs (AMD EPYC).", "r²SCAN single point with density of states (24 atoms, 54 k-points, 432-point k-mesh for the density of states, spin-polarised): 46 s on 16 vCPUs (AMD EPYC).", "r²SCAN+SOC single point with density of states (24 atoms, 54 k-points, 432-point k-mesh for the density of states): 2.2 min on 16 vCPUs (AMD EPYC).", "Together these used 6.3 vCPU-hours."]}}